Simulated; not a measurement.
{"formula": "LaPdAs", "space_group": "P-6m2", "property": "electric field gradients and quadrupole couplings", "method": {"name": "r²SCAN", "program": "dft", "known_error": "In our tests on 74 crystals, 83 quadrupole couplings of various elements lay typically 10% from the measured ones, and within 25% four times in five, though small ones can be far off."}, "notes": ["The gradients are for atoms at rest. Vzz is the tensor's principal value of largest size. A coupling is the size of eQVzz/h, for the isotope's tabulated quadrupole moment Q (Stone, IAEA, INDC(NDS)-0833, 2021)."], "caution": "Some of these results are doubtful; see the notes after them.", "structure": {"cell": {"a": 4.382, "c": 4.064}, "sites": [["La", "1a", 0, 0, 0], ["Pd", "1d", "1/3", "2/3", 0.5], ["As", "1f", "2/3", "1/3", 0.5]], "relaxed_in": "r²SCAN", "starting_structure": "a calculated one from the Alexandria database"}, "values": {"sites": {"La": {"Vzz_1e21_V_per_m2": -2.62, "asymmetry": 0.0, "isotope": "139La", "quadrupole_coupling_size_MHz": 13.0, "highest_NQR_line_MHz": 2.79}, "Pd": {"Vzz_1e21_V_per_m2": null}, "As": {"Vzz_1e21_V_per_m2": -9.6, "asymmetry": 0.0, "Vzz_axis": "along c", "isotope": "75As", "quadrupole_coupling_size_MHz": 72.2, "highest_NQR_line_MHz": 36.1}}}, "ground_state": {"method": "r²SCAN", "program": "dft", "energy_above_hull_meV_per_atom": 18, "magnetic_order": "none"}, "notes_on_the_results": {"notes": ["In 10²¹ V/m², Vzz comes out as +19.8 (asymmetry 0.00) at Pd. That isn't given as a value, since it's what is left of large parts that cancel, on which our codes have disagreed.", "By Löwdin's projections, As's p orbital along the axis of Vzz holds 1.39 electrons, and the two across it 1.26 each on average. These counts move charge from anions to cations, so they compare only between sites with like neighbours, and to about 0.03 electron. In our tests an imbalance of under 0.2 electron followed the gradient poorly.", "At La, a coarser mesh of k-points may change the gradient by up to a quarter, or by 0.04 × 10²¹ V/m² where it is small.", "The remaining notes are on the crystal's structure and ground state.", "The crystal lies 18 meV per atom above another structure of this formula, one from the Materials Project in space group P6_3/mmc."]}, "run_times": {"this_property": ["r²SCAN single point with electric field gradients (3 atoms, 18,928 k-points): 18 s on 16 vCPUs (Intel Xeon).", "r²SCAN single point with electric field gradients (3 atoms, 7,220 k-points): 45 s on 4 vCPUs (Intel Xeon).", "r²SCAN single point (3 atoms, 3,600 k-points): 35 s on 4 vCPUs (Intel Xeon).", "Together these used 10 vCPU-minutes."]}}